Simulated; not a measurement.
{"layers_of": "NH", "formula": "HN", "series": "Only the coverage changes.", "face": "γ-TiAl(110)", "about": "Part of a network of reactions for the thermal atomic layer deposition of TiAl on itself. The slab was cut from the crystal at rev-vdW-DF2's lattice (a = 2.808, c = 4.064 Å), and is 8.4 Å thick, with its lowest 57% of atoms held and Al outermost. Its indices are those of the usual four-atom cell, whose a is √2 times that one. In rev-vdW-DF2 it had the lowest surface energy, by only 1 to 3%, of 8 endings of 5 low-index faces that aren't polar, each in its smallest cell, at chemical potentials midway between those of the film's equilibria with its two neighbouring solids. In rev-vdW-DF2's tests of this slab with Cl, CO and an adatom, a finer k-mesh than the energies' moved an energy of adsorption by up to 0.02 eV (1.3%), a wider cell (where the site was the same) by 0.02 eV (1.4%), and more held layers by 0.09 eV (6.0%), where the percentages are of those energies' mean size. The film is taken to be this form of the crystal, though it may grow in another, or be amorphous. The clean slab has no moment in rev-vdW-DF2, but r²SCAN+rVV10 has a magnetic state that is 5 meV an atom lower, which isn't used.", "method": "Plane-wave PAW DFT in our DFT code. rev-vdW-DF2 made the structures and vibrations, from starts that learned potentials proposed, and r²SCAN+rVV10, optB88-vdW and RPBE are single points on those structures. optB88-vdW is close kin to rev-vdW-DF2, so their agreement shows little. RPBE has no dispersion, so it binds large fragments too weakly, to the slab and to each other. A star marks what is adsorbed. Energies are electronic, with no zero-point energy unless they say so. PET-MAD ran with D3 dispersion. The slab is Al48Ti36, with its lowest 48 atoms held, in a cell of 1.37 nm² by 25 Å, with a dipole correction. Its k-mesh is 2×2 shifted for structures and 3×3 for energies, which are extrapolated from a Gaussian smearing of 0.2 eV. Each energy had a search for lower electronic states. rev-vdW-DF2's also tested for a magnet, and the other methods have spin only where it found one. Each layer is the lowest that was found with every copy whole and touching the slab, and with no atom of the slab over about 1.8 Å from its site. It has to repeat with the cell, so an order that doesn't fit is missed. Copies may not come within bonding distance, of about 1.25 single bonds, except by metal, Si or B atoms, or as bare P. Nothing here tests a layer against breaking up, or against a compound of the film.", "known_errors": ["Against 9 binding energies of H, O and small molecules on Ru, Rh and Ir, derived from measurements, the mean absolute error was 0.33 eV (29% of the mean size) in rev-vdW-DF2, 0.49 (43%) in r²SCAN+rVV10, 0.33 (29%) in optB88-vdW and 0.29 (25%) in RPBE. In rev-vdW-DF2, all of them were too strong. RPBE's error is mostly that of NH₃ and two alkanes, which it binds too weakly or not at all. In rev-vdW-DF2, 7 differences between them of over 0.2 eV (0.61 on average) were 25% off, and 100% had the right sign. So rev-vdW-DF2 missed our pass mark (0.2 eV and 25%, with differences under 50% off and 85% right in sign). Trends between faces are barely tested. No measured case had a halogen, a precursor or a large ligand, or was on Mo or a compound.", "Against the 7 densest layers seen in vacuum on Ru and Rh, the mean absolute error was 0.10 of a layer (17% of the mean size) in rev-vdW-DF2, 0.14 (23%) in r²SCAN+rVV10, 0.10 (17%) in optB88-vdW and 0.08 (14%) in RPBE. Ours end where one more molecule binds by under 30 kT, partly at assumed temperatures, and Cl's and Br's were 56% and 31% too dense in rev-vdW-DF2, though slow sticking may limit the measured ones. Against 2 measured falls of binding with coverage on Ru, the mean absolute error was 0.18 eV (41% of the mean size) in rev-vdW-DF2, 0.15 (34%) in r²SCAN+rVV10, 0.18 (40%) in optB88-vdW and 0.07 (16%) in RPBE. So rev-vdW-DF2 met our pass mark (20% in the layers, and 0.2 eV and 50% in the falls). No measured case was of a large ligand, or on Mo or a compound.", "For 42 random fragments and faces, a search twice as long from another seed differed by 0.010 eV a copy on average over 216 counts (4% of their mean change with coverage), and 0.24 at worst, where no atom of the slab had moved by over 0.8 Å. Where one had, it was 0.037 eV a copy on average over 69 counts (11% of their mean change with coverage), and 0.23 at worst.", "In 54 random cases with no spin in the narrower cells, VASP's r²SCAN+rVV10 gave the changes in a copy's mean energy with coverage within 0.011 eV of this program's on average (2.4% of their mean size), and 0.05 eV at worst."], "search": "At each count the learned potential PET-MAD began 64 to 112 relaxations, of ordered and random arrangements and of changes to the lowest. Another learned potential also ranked the lowest, with short anneals. DFT relaxed up to 4 of each count, and a lower one may exist.", "reaction": "NH3(g) → NH* + H2(g)", "how_to_read": "A further copy's energy is the mean for those added since the row before. Structures have z from the clean slab's highest atom. Distances between copies leave out H. Only the last listed copy vibrates, with everything else still, and it needn't be a typical one.", "clean_face_in_rev-vdW-DF2": {"sides_Å": [[12.19, 0.0], [-4.06, 11.23]], "repeats_of_its_smallest_cell": 12, "work_function_eV": 4.29, "highest_atoms_Å": "Ti 6.10 0.00 -1.32; Ti 2.03 0.00 -1.32; Ti 10.16 0.00 -1.32; Ti 6.09 2.81 -1.32; Ti 2.03 2.81 -1.32; Ti 10.16 2.81 -1.32; Ti 6.09 5.62 -1.32; Ti 2.03 5.62 -1.32; Ti -2.03 5.62 -1.32; Ti 6.09 8.43 -1.32; Ti 2.03 8.43 -1.32; Ti -2.03 8.42 -1.32; Al 8.13 1.40 0.00; Al 4.06 1.40 0.00; Al 0.00 1.40 0.00; Al 8.13 4.21 0.00; Al 4.06 4.21 0.00; Al 0.00 4.21 0.00; Al 8.13 7.02 0.00; Al 4.06 7.02 0.00; Al 0.00 7.02 0.00; Al 8.13 9.83 0.00; Al 4.06 9.83 0.00; Al 0.00 9.83 0.00"}, "layers": [{"copies": 1, "per_nm²": 0.7, "each_further_copy_eV": {"rev-vdW-DF2": -1.08, "r²SCAN+rVV10": -1.08, "optB88-vdW": -1.16, "RPBE": -0.51, "range": "0.65 eV, 68% of their mean size (0.08 eV without RPBE)", "signs": "agree"}, "in_rev-vdW-DF2": {"copies_by_their_bonds": {"N to 2 Al and 2 Ti": 1}, "bonds_to_the_slab_Å": {"N–Al": "2.06", "N–Ti": "2.12"}, "mean_bader_charge_e": -1.52, "work_function_eV": 4.12, "largest_move_of_a_slab_atom_Å": 0.06, "the_last_copy's_wavenumbers_cm-1": "291 360 433 579 846 3328", "structure_Å": "N 2.03 4.21 0.25; H 2.03 4.21 1.28"}}, {"copies": 3, "per_nm²": 2.2, "each_further_copy_eV": {"rev-vdW-DF2": -1.06, "r²SCAN+rVV10": -1.08, "optB88-vdW": -1.17, "RPBE": -0.52, "range": "0.65 eV, 68% of their mean size (0.11 eV without RPBE)", "signs": "agree"}, "mean_of_all_copies_eV": {"rev-vdW-DF2": -1.07, "r²SCAN+rVV10": -1.08, "optB88-vdW": -1.17, "RPBE": -0.52}, "in_rev-vdW-DF2": {"copies_by_their_bonds": {"N to 2 Al and 2 Ti": 2, "N to 2 Al and 1 Ti": 1}, "bonds_to_the_slab_Å": {"N–Al": "1.86 to 2.06", "N–Ti": "2.11 to 2.21"}, "to_the_nearest_other_copy_Å": "3.08 to 6.88", "mean_bader_charge_e": -1.54, "work_function_eV": 3.85, "largest_move_of_a_slab_atom_Å": 0.25, "the_last_copy_is_bonded": "N to 2 Al and 2 Ti", "the_last_copy's_wavenumbers_cm-1": "291 380 422 568 841 3323", "structure_Å": "N -3.39 11.21 0.74; H -2.76 11.18 1.54; N 10.15 1.34 0.21; H 10.12 1.21 1.24; N 2.04 7.01 0.22; H 2.04 7.00 1.25"}}, {"copies": 6, "per_nm²": 4.4, "each_further_copy_eV": {"rev-vdW-DF2": -1.04, "r²SCAN+rVV10": -1.08, "optB88-vdW": -1.16, "RPBE": -0.49, "range": "0.67 eV, 71% of their mean size (0.12 eV without RPBE)", "signs": "agree"}, "mean_of_all_copies_eV": {"rev-vdW-DF2": -1.06, "r²SCAN+rVV10": -1.08, "optB88-vdW": -1.17, "RPBE": -0.5}, "in_rev-vdW-DF2": {"copies_by_their_bonds": {"N to 2 Al and 1 Ti": 3, "N to 2 Al and 2 Ti": 3}, "bonds_to_the_slab_Å": {"N–Al": "1.86 to 2.06", "N–Ti": "2.12 to 2.20"}, "to_the_nearest_other_copy_Å": "2.86 to 3.15", "work_function_eV": 3.44, "largest_move_of_a_slab_atom_Å": 0.35, "the_last_copy_is_bonded": "N to 2 Al and 2 Ti", "the_last_copy's_wavenumbers_cm-1": "315 418 477 618 847 3221", "structure_Å": "N -0.73 8.50 0.69; H -1.35 8.46 1.50; N 2.04 6.95 0.21; H 2.12 7.00 1.24; N 0.74 2.89 0.71; H 1.36 2.94 1.52; N 10.19 1.42 0.23; H 10.07 1.47 1.26; N -3.24 11.04 0.67; H -2.68 11.04 1.52; N 2.08 9.81 0.24; H 2.11 9.70 1.27"}}, {"copies": 9, "per_nm²": 6.6, "each_further_copy_eV": {"rev-vdW-DF2": -0.9, "r²SCAN+rVV10": -0.97, "optB88-vdW": -1.03, "RPBE": -0.36, "range": "0.67 eV, 82% of their mean size (0.13 eV without RPBE)", "signs": "agree"}, "mean_of_all_copies_eV": {"rev-vdW-DF2": -1.0, "r²SCAN+rVV10": -1.04, "optB88-vdW": -1.12, "RPBE": -0.46}, "in_rev-vdW-DF2": {"copies_by_their_bonds": {"N to 2 Al and 1 Ti": 6, "N to 2 Al and 2 Ti": 3}, "bonds_to_the_slab_Å": {"N–Al": "1.83 to 2.03", "N–Ti": "2.12 to 2.29"}, "to_the_nearest_other_copy_Å": "2.87 to 3.60", "work_function_eV": 3.16, "largest_move_of_a_slab_atom_Å": 0.36, "the_last_copy_is_bonded": "N to 2 Al and 2 Ti", "the_last_copy's_wavenumbers_cm-1": "320 438 467 595 864 3260", "structure_Å": "N -3.29 11.18 0.67; H -2.72 11.24 1.51; N 4.77 8.59 0.79; H 5.44 8.57 1.56; N -0.70 5.51 0.75; H -1.38 5.50 1.51; N 2.02 4.12 0.23; H 1.97 4.29 1.25; N 4.93 2.64 0.70; H 5.51 2.60 1.53; N -0.80 8.58 0.68; H -1.39 8.58 1.51; N 4.81 5.59 0.70; H 5.43 5.58 1.51; N 2.01 7.00 0.26; H 2.02 6.91 1.30; N 2.09 9.87 0.18; H 2.11 9.68 1.20"}}, {"copies": 12, "per_nm²": 8.8, "each_further_copy_eV": {"rev-vdW-DF2": -0.86, "r²SCAN+rVV10": -0.92, "optB88-vdW": -0.97, "RPBE": -0.26, "range": "0.71 eV, 94% of their mean size (0.11 eV without RPBE)", "signs": "agree"}, "mean_of_all_copies_eV": {"rev-vdW-DF2": -0.97, "r²SCAN+rVV10": -1.01, "optB88-vdW": -1.08, "RPBE": -0.41}, "in_rev-vdW-DF2": {"copies_by_their_bonds": {"N to 2 Al and 1 Ti": 8, "N to 2 Al and 2 Ti": 4}, "bonds_to_the_slab_Å": {"N–Al": "1.82 to 2.09", "N–Ti": "2.12 to 2.33"}, "to_the_nearest_other_copy_Å": "2.73 to 2.99", "work_function_eV": 2.85, "largest_move_of_a_slab_atom_Å": 0.43, "the_last_copy_is_bonded": "N to 2 Al and 1 Ti", "the_last_copy's_wavenumbers_cm-1": "322 543 588 688 823 3366", "structure_Å": "N 4.90 8.53 0.66; H 5.51 8.51 1.49; N 11.38 2.79 0.65; H 10.78 2.80 1.49; N 2.03 9.97 0.19; H 1.88 9.97 1.22; N 4.78 2.62 0.81; H 5.45 2.59 1.57; N 8.79 5.62 0.74; H 9.18 5.63 1.69; N 2.02 1.38 0.20; H 2.12 1.50 1.23; N 2.09 7.05 0.21; H 2.00 6.94 1.24; N -0.63 5.75 0.83; H -1.10 5.78 1.74; N 4.92 5.61 0.69; H 5.54 5.61 1.50; N 2.08 4.22 0.24; H 2.08 4.27 1.28; N 8.84 0.22 0.75; H 9.28 0.24 1.67; N 11.54 -0.21 0.73; H 11.09 -0.24 1.65"}}, {"copies": 15, "per_nm²": 11.0, "mean_of_all_copies_eV": {"rev-vdW-DF2": -0.89, "r²SCAN+rVV10": -0.93, "optB88-vdW": -1.01, "RPBE": -0.35}, "in_rev-vdW-DF2": {"copies_by_their_bonds": {"N to 2 Al and 1 Ti": 9, "N to 2 Al and 2 Ti": 3, "N to 2 Al": 2, "N to 1 Al and 2 Ti": 1}, "bonds_to_the_slab_Å": {"N–Al": "1.80 to 2.00", "N–Ti": "2.01 to 2.36"}, "to_the_nearest_other_copy_Å": "2.64 to 3.04", "work_function_eV": 2.93, "largest_move_of_a_slab_atom_Å": 0.95, "the_last_copy_is_bonded": "N to 2 Al", "the_last_copy's_wavenumbers_cm-1": "162 425 540 584 739 3383", "structure_Å": "N 4.87 5.48 0.79; H 5.44 5.43 1.63; N 4.29 0.30 1.67; H 3.89 0.36 2.61; N 2.10 4.16 0.21; H 2.16 4.29 1.23; N 1.86 1.21 0.07; H 2.40 1.14 0.95; N 2.08 9.90 0.15; H 2.07 9.89 1.19; N 8.88 5.47 0.59; H 9.29 5.53 1.53; N 8.75 0.20 0.65; H 9.19 0.16 1.57; N 2.18 7.03 0.23; H 2.16 7.00 1.27; N 11.22 2.81 0.59; H 10.61 2.88 1.41; N -0.59 5.65 0.78; H -1.05 5.62 1.69; N 7.31 11.11 0.77; H 6.87 11.05 1.69; N 8.93 8.37 0.72; H 9.26 8.41 1.69; N 4.97 8.48 0.66; H 5.56 8.51 1.50; N -0.56 8.58 0.82; H -1.04 8.50 1.73; N 7.67 2.89 1.64; H 8.26 2.90 2.48"}}, {"copies": 18, "per_nm²": 13.1, "mean_of_all_copies_eV": {"rev-vdW-DF2": -0.87, "r²SCAN+rVV10": -0.92, "optB88-vdW": -0.99, "RPBE": -0.32}, "in_rev-vdW-DF2": {"copies_by_their_bonds": {"N to 2 Al and 1 Ti": 8, "N to 2 Al and 2 Ti": 5, "N to 2 Al": 3, "N to 1 Al and 2 Ti": 1, "H to 1 Ti; N to 2 Al and 2 Ti": 1}, "bonds_to_the_slab_Å": {"H–Ti": "2.12", "N–Al": "1.79 to 2.06", "N–Ti": "2.00 to 2.33"}, "to_the_nearest_other_copy_Å": "2.64 to 2.90", "work_function_eV": 2.94, "largest_move_of_a_slab_atom_Å": 1.75, "the_last_copy_is_bonded": "N to 2 Al and 2 Ti", "the_last_copy's_wavenumbers_cm-1": "386 486 577 791 981 3125", "structure_Å": "N 10.24 4.42 0.03; H 9.74 4.52 0.93; N 8.76 8.25 0.79; H 9.24 8.36 1.68; N 6.16 7.04 0.18; H 6.30 7.39 1.15; N 0.66 2.80 0.75; H 1.10 2.77 1.67; N -0.71 11.20 0.72; H -1.13 11.19 1.65; N 1.98 9.69 0.13; H 2.13 9.51 1.14; N 8.14 5.47 1.91; H 8.76 5.72 2.69; N 0.67 -0.06 0.72; H 1.11 -0.04 1.65; N 6.09 9.83 0.13; H 5.91 9.65 1.14; N 7.90 2.14 1.96; H 8.52 1.91 2.73; N 0.84 5.71 0.78; H 1.15 5.83 1.74; N 10.12 1.53 0.19; H 10.06 1.71 1.20; N 6.11 4.22 0.41; H 6.13 5.25 0.64; N 3.31 2.80 0.75; H 2.90 2.73 1.69; N 3.47 5.74 0.83; H 2.98 5.65 1.72; N -0.79 8.34 0.75; H -1.12 8.26 1.71; N 4.19 8.74 1.67; H 3.59 8.74 2.49; N 6.05 1.45 0.12; H 6.15 1.46 1.15"}}, {"copies": 21, "per_nm²": 15.3, "mean_of_all_copies_eV": {"rev-vdW-DF2": -0.79, "r²SCAN+rVV10": -0.84, "optB88-vdW": -0.91, "RPBE": -0.23}, "in_rev-vdW-DF2": {"copies_by_their_bonds": {"N to 2 Al": 6, "N to 2 Al and 1 Ti": 5, "N to 2 Al and 2 Ti": 5, "N to 1 Al and 2 Ti": 2, "H to 1 Ti; N to 2 Al and 2 Ti": 1, "H to 1 Al; N to 2 Al and 2 Ti": 1, "H to 1 Ti; N to 1 Al and 2 Ti": 1}, "bonds_to_the_slab_Å": {"H–Al": "2.02", "H–Ti": "2.10 to 2.13", "N–Al": "1.76 to 2.25", "N–Ti": "1.96 to 2.32"}, "to_the_nearest_other_copy_Å": "2.60 to 2.92", "work_function_eV": 3.63, "largest_move_of_a_slab_atom_Å": 1.4, "the_last_copy_is_bonded": "N to 2 Al and 1 Ti", "the_last_copy's_wavenumbers_cm-1": "383 515 644 670 824 3368", "structure_Å": "N 0.70 0.04 0.71; H 1.10 0.04 1.65; N 8.10 5.80 1.93; H 8.31 6.14 2.86; N 3.30 0.07 0.71; H 2.86 0.00 1.64; N 6.21 9.84 0.10; H 6.01 9.90 1.12; N 6.19 7.05 0.11; H 5.92 6.85 1.10; N 10.31 1.31 0.34; H 10.61 0.76 1.16; N 0.29 5.60 2.34; H 0.90 5.28 3.08; N 10.28 4.01 0.42; H 10.32 2.99 0.67; N 2.03 9.91 0.09; H 2.14 10.01 1.12; N 5.84 4.39 0.17; H 6.37 4.79 0.97; N 1.86 6.91 0.14; H 2.37 6.41 0.92; N 4.22 10.79 1.74; H 3.69 10.66 2.60; N 5.76 1.38 0.02; H 6.01 1.02 0.96; N 3.75 2.84 1.84; H 4.02 2.47 2.76; N 3.02 4.27 -0.39; H 2.19 4.20 0.26; N 0.79 3.06 0.69; H 1.51 2.89 1.42; N 4.10 6.15 1.70; H 3.71 6.48 2.58; N 7.78 2.72 1.22; H 6.98 2.71 1.87; N 0.14 8.81 1.90; H -0.45 9.04 2.69; N -1.08 6.54 0.19; H -1.77 6.48 0.97; N 9.04 8.37 0.67; H 9.59 8.44 1.53"}}, {"copies": 24, "per_nm²": 17.5, "mean_of_all_copies_eV": {"rev-vdW-DF2": -0.73, "r²SCAN+rVV10": -0.79, "optB88-vdW": -0.86, "RPBE": -0.17}, "in_rev-vdW-DF2": {"copies_by_their_bonds": {"N to 2 Al": 8, "N to 1 Al and 2 Ti": 6, "N to 2 Al and 1 Ti": 4, "N to 2 Al and 2 Ti": 4, "H to 1 Ti; N to 2 Al and 2 Ti": 2}, "bonds_to_the_slab_Å": {"H–Ti": "2.03 to 2.05", "N–Al": "1.76 to 2.24", "N–Ti": "1.95 to 2.23"}, "to_the_nearest_other_copy_Å": "2.65 to 3.00", "mean_bader_charge_e": -1.47, "work_function_eV": 3.98, "largest_move_of_a_slab_atom_Å": 1.51, "the_last_copy_is_bonded": "N to 1 Al and 2 Ti", "the_last_copy's_wavenumbers_cm-1": "339 533 623 838 1052 2878", "structure_Å": "N 11.81 0.04 1.36; H 11.76 0.12 2.37; N 7.58 2.84 2.33; H 7.81 2.74 3.32; N 4.35 5.32 2.32; H 4.95 4.91 3.04; N 0.80 8.34 0.79; H 1.28 8.45 1.70; N 0.12 5.71 2.07; H -0.44 5.81 2.92; N 7.73 8.32 0.78; H 7.02 8.40 1.55; N 3.82 11.16 2.20; H 4.03 11.20 3.20; N 4.49 2.90 0.79; H 5.19 2.82 1.56; N 0.20 11.16 1.43; H 0.85 11.18 2.23; N -0.78 2.89 0.91; H -1.37 2.71 1.73; N 7.99 5.90 2.34; H 7.38 6.31 3.04; N 4.81 8.40 2.32; H 4.49 8.49 3.28; N -1.89 9.86 0.21; H -1.74 10.16 1.20; N 9.34 1.46 0.02; H 9.96 1.10 0.79; N 6.58 4.36 0.02; H 5.85 4.66 0.71; N 2.87 6.50 0.38; H 2.19 6.44 1.17; N 9.38 4.72 0.33; H 10.09 4.82 1.08; N 5.66 6.86 -0.01; H 6.40 6.55 0.66; N 2.87 9.76 -0.04; H 2.30 10.10 0.76; N 1.90 1.36 0.22; H 1.81 1.07 1.21; N 1.91 4.01 0.31; H 1.92 2.97 0.53; N -1.87 7.21 0.23; H -1.83 8.22 0.52; N 5.72 9.96 -0.05; H 6.36 10.44 0.68; N 6.47 1.27 -0.05; H 5.86 0.80 0.66"}}], "denser_layers": "With 25 copies PET-MAD's relaxations left no such layer: two copies came within bonding distance (32 starts). DFT didn't try that count. So the last row is where the search ended, and a real layer may saturate before or after it.", "unevenness": "In rev-vdW-DF2 these counts lie above patches of a thinner and a denser layer: 15 (0.25 eV a cell). Either the copies gather into islands, or the denser layer rebuilds the face, or the cell or the search missed a lower arrangement.", "whether_the_methods_agree_on_further_copies": {"margin_eV": 0.05, "on_each_member's_sign": {"agree": 5, "disagree": 0}, "on_each_pair's_order": {"agree": 6, "disagree": 0, "too_close_to_tell": 4}}, "doubts": ["Some of these results are doubtful; see the notes after them."], "notes_on_the_results": {"doubts": ["With 15, 18, 21, 24 in the cell, atoms of the slab move by up to 1.8 Å, which the listed structures don't show. So those energies include a lifting of atoms or a rebuilding of the face, which wasn't searched for itself. They can lie several eV a cell above the lowest, so no further copy's energy is listed between such a row and the next."]}, "run_times": ["a search for a fragment's layers with the learned potential PET-MAD (144 atoms): 3,658 s on 16 vCPUs (AMD EPYC).", "anneals by molecular dynamics, and relaxations with a learned potential, and not DFT, 9 runs (86 to 132 atoms): 91 to 145 s each on one shared H100.", "relaxations with a learned potential, and not DFT, 9 runs (86 to 132 atoms): 1 to 2 s each on one shared H100.", "rev-vdW-DF2 relaxation of a slab in our DFT code, 36 runs (84 to 132 atoms): 24 to 345 s each on 16 vCPUs (AMD EPYC).", "rev-vdW-DF2 single point on a slab in our DFT code, with a search for lower electronic states, 11 runs (84 to 132 atoms): 22 to 614 s each on 16 vCPUs (AMD EPYC, Intel Xeon).", "r²SCAN+rVV10 single point on a slab in our DFT code, with a search for lower electronic states, 10 runs (84 to 132 atoms): 85 to 343 s each on 16 vCPUs (AMD EPYC).", "optB88-vdW single point on a slab in our DFT code, with a search for lower electronic states, 10 runs (84 to 132 atoms): 35 to 96 s each on 16 vCPUs (AMD EPYC).", "RPBE single point on a slab in our DFT code, with a search for lower electronic states, 10 runs (84 to 132 atoms): 26 to 72 s each on 16 vCPUs (AMD EPYC).", "rev-vdW-DF2 force constants of an adsorbate by finite differences in our DFT code, 9 runs (86 to 132 atoms): 214 to 286 s each on 16 vCPUs (AMD EPYC)."]}